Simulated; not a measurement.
{"formula": "BaCaGa4O8", "space_group": "P-31m", "property": "electric field gradients and quadrupole couplings", "method": {"name": "r²SCAN", "program": "dft", "known_error": "In our tests on 74 crystals, 83 quadrupole couplings of various elements lay typically 10% from the measured ones, and within 25% four times in five, though small ones can be far off."}, "notes": ["The gradients are for atoms at rest. Vzz is the tensor's principal value of largest size. A coupling is the size of eQVzz/h, for the isotope's tabulated quadrupole moment Q (Stone, IAEA, INDC(NDS)-0833, 2021). A site's number counts its element's sites in the structure's order.", "The remaining notes are on the crystal's structure and ground state.", "The gap in r²SCAN is typically 20 to 30% too narrow, by our tests."], "caution": "Some of these results are doubtful; see the notes after them.", "structure": {"cell": {"a": 5.346, "c": 7.74}, "sites": [["Ba", "1a", 0, 0, 0], ["Ca", "1b", 0, 0, 0.5], ["Ga", "4h", "1/3", "2/3", 0.2363], ["O", "2c", "1/3", "2/3", 0], ["O", "6k", 0.3378, 0, 0.3039]], "relaxed_in": "r²SCAN", "starting_structure": "a calculated one from the Open Quantum Materials Database"}, "values": {"sites": {"Ba": {"Vzz_1e21_V_per_m2": -1.61, "asymmetry": 0.0, "isotope": "137Ba", "quadrupole_coupling_size_MHz": 9.21, "highest_NQR_line_MHz": 4.61}, "Ca": {"Vzz_1e21_V_per_m2": -2.25, "asymmetry": 0.0, "isotope": "43Ca", "quadrupole_coupling_size_MHz": 2.22, "highest_NQR_line_MHz": 0.475}, "Ga": {"Vzz_1e21_V_per_m2": 1.58, "asymmetry": 0.0, "Vzz_axis": "along c (towards a neighbouring O)", "isotope": "69Ga", "quadrupole_coupling_size_MHz": 6.53, "highest_NQR_line_MHz": 3.26}, "O1": {"Vzz_1e21_V_per_m2": 10.2, "asymmetry": 0.0, "isotope": "17O", "quadrupole_coupling_size_MHz": 6.3, "highest_NQR_line_MHz": 1.89}, "O2": {"Vzz_1e21_V_per_m2": 6.72, "asymmetry": 0.89, "isotope": "17O", "quadrupole_coupling_size_MHz": 4.16, "highest_NQR_line_MHz": 1.12}}}, "ground_state": {"method": "r²SCAN", "program": "dft", "energy_above_hull_meV_per_atom": 0, "magnetic_order": "none"}, "notes_on_the_results": {"notes": ["By Löwdin's projections, Ga's p orbital along the axis of Vzz holds 0.43 electrons, and the two across it 0.44 each on average. These counts move charge from anions to cations, so they compare only between sites with like neighbours, and to about 0.03 electron. In our tests an imbalance of under 0.2 electron followed the gradient poorly.", "Where the asymmetry is near 1, Vzz's sign and axis say little."]}, "run_times": {"this_property": ["r²SCAN single point with electric field gradients (14 atoms, 245 k-points): 8 s on 4 vCPUs (AMD EPYC).", "r²SCAN single point (14 atoms, 245 k-points): 12 s on 4 vCPUs (AMD EPYC).", "Together these used 80 vCPU-seconds."]}}